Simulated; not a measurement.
{"formula": "Sr2BeHfS5", "space_group": "Cmc2_1", "property": "electric field gradients and quadrupole couplings", "method": {"name": "r²SCAN", "program": "dft", "known_error": "In our tests on 74 crystals, 83 quadrupole couplings of various elements lay typically 10% from the measured ones, and within 25% four times in five, though small ones can be far off."}, "notes": ["The gradients are for atoms at rest. Vzz is the tensor's principal value of largest size. A coupling is the size of eQVzz/h, for the isotope's tabulated quadrupole moment Q (Stone, IAEA, INDC(NDS)-0833, 2021). A site's number counts its element's sites in the structure's order.", "Spin–orbit coupling is left out, which can move the gradients at and beside Hf. In our tests it moved some heavy elements' by next to nothing, and Bi's in Bi₂Se₃ by over half.", "The remaining notes are on the crystal's structure and ground state.", "The gap in r²SCAN is typically 20 to 30% too narrow, by our tests."], "caution": "Some of these results are doubtful; see the notes after them.", "values": {"sites": {"Sr1": {"Vzz_1e21_V_per_m2": 6.15, "asymmetry": 0.9, "isotope": "87Sr", "quadrupole_coupling_size_MHz": 45.3, "highest_NQR_line_MHz": 7.04}, "Sr2": {"Vzz_1e21_V_per_m2": 4.07, "asymmetry": 0.21, "isotope": "87Sr", "quadrupole_coupling_size_MHz": 30.0, "highest_NQR_line_MHz": 4.99}, "Be": {"Vzz_1e21_V_per_m2": -0.33, "asymmetry": 0.92, "isotope": "9Be", "quadrupole_coupling_size_MHz": 0.424, "highest_NQR_line_MHz": 0.239}, "Hf": {"Vzz_1e21_V_per_m2": -19.1, "asymmetry": 0.25, "isotope": "177Hf", "quadrupole_coupling_size_MHz": 1558, "highest_NQR_line_MHz": 332}, "S1": {"Vzz_1e21_V_per_m2": 5.0, "asymmetry": 0.3, "Vzz_axis": "along a", "isotope": "33S", "quadrupole_coupling_size_MHz": 8.39, "highest_NQR_line_MHz": 4.26}, "S2": {"Vzz_1e21_V_per_m2": -3.64, "asymmetry": 0.76, "Vzz_axis": "along b", "isotope": "33S", "quadrupole_coupling_size_MHz": 6.12, "highest_NQR_line_MHz": 3.34}, "S3": {"Vzz_1e21_V_per_m2": -1.45, "asymmetry": 0.58, "Vzz_axis": "at 57° to its shortest bond (to Be)", "isotope": "33S", "quadrupole_coupling_size_MHz": 2.43, "highest_NQR_line_MHz": 1.28}, "S4": {"Vzz_1e21_V_per_m2": -1.49, "asymmetry": 0.98, "isotope": "33S", "quadrupole_coupling_size_MHz": 2.5, "highest_NQR_line_MHz": 1.44}, "S5": {"Vzz_1e21_V_per_m2": 3.77, "asymmetry": 0.71, "Vzz_axis": "towards a neighbouring Be", "isotope": "33S", "quadrupole_coupling_size_MHz": 6.32, "highest_NQR_line_MHz": 3.42}}}, "structure": {"cell": {"a": 3.817, "b": 16.973, "c": 12.264}, "sites": [["Sr", "4a", 0, 0.1124, 0], ["Sr", "4a", 0, 0.1207, 0.3564], ["Be", "4a", 0, 0.4372, 0.2579], ["Hf", "4a", 0, 0.1996, 0.6609], ["S", "4a", 0, 0.0499, 0.666], ["S", "4a", 0, 0.2961, 0.0211], ["S", "4a", 0, 0.3104, 0.3045], ["S", "4a", 0, 0.3458, 0.6758], ["S", "4a", 0, 0.4965, 0.4022]], "relaxed_in": "r²SCAN", "starting_structure": "a calculated one from the Alexandria database"}, "ground_state": {"method": "r²SCAN", "program": "dft", "energy_above_hull_meV_per_atom": 41, "magnetic_order": "none"}, "notes_on_the_results": {"notes": ["By Löwdin's projections, S1's p orbital along the axis of Vzz holds 1.42 electrons, and the two across it 1.60 each on average; S2's p orbital along the axis of Vzz holds 1.64 electrons, and the two across it 1.55 each on average; S5's p orbital along the axis of Vzz holds 1.50 electrons, and the two across it 1.63 each on average. These counts move charge from anions to cations, so they compare only between sites with like neighbours, and to about 0.03 electron. In our tests an imbalance of under 0.2 electron followed the gradient poorly.", "Where the asymmetry is near 1, Vzz's sign and axis say little."]}, "run_times": {"this_property": ["r²SCAN single point with electric field gradients (18 atoms, 120 k-points): 2.0 min on 4 vCPUs (Intel Xeon).", "r²SCAN single point (18 atoms, 120 k-points): 3.1 min on 4 vCPUs (Intel Xeon).", "Together these used 20 vCPU-minutes."]}}